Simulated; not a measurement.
{"title": "Selective deposition: HfI₄ [hafnium tetraiodide] on a layer of the inhibitor hexyne [3-hexyne] on bare Ru(0001)", "layer": {"each_molecule_binds_by": "hexyne → C₆H₉* + ½ H₂", "molecules_in_the_full_cell": 5, "molecules_per_nm2": 3.2, "note": "The layer is taken as given here, whether or not it would form and last at a process's temperature."}, "notation": "A star marks what is bound to the surface, and an inhibitor's group is written as its formula in square brackets.", "series": [{"series": "Selective deposition: HfI₄ [hafnium tetraiodide] on a layer of hexyne [3-hexyne] on each surface", "what_changes": "the surface"}, {"series": "Selective deposition: each precursor on a layer of hexyne [3-hexyne] on bare Ru(0001)", "what_changes": "the precursor"}, {"series": "Selective deposition: HfI₄ [hafnium tetraiodide] on a layer of each inhibitor on bare Ru(0001)", "what_changes": "the inhibitor"}], "method": {"slab": "The slab was cut from the bulk crystal, with 4 atomic layers. The lowest 2 are held at the bulk's places. Its pattern was then repeated in a wider cell. Learned potentials proposed the layer's packing. For this record DFT relaxed all but the 50 held atoms of the slab's 175 (Ru₁₀₀C₃₀H₄₅), in a periodic cell of 13.49 by 13.49 Å at 120° (1.57 nm²) that is 30 Å high. Those atoms and that height are the full layer's.", "dft": "Plane-wave PAW DFT, with a cutoff of 510 eV (around which the plane waves fade out), a 2×2 mesh of k-points shifted from Γ by 0.5 and 0.5 of a step, Gaussian smearing of 0.2 eV and a dipole correction. Each gas is one molecule in a box, at the same cutoff. Structures were converged on r²SCAN+rVV10's own forces, to 0.05 eV/Å, or at worst 0.1, unless a doubt says otherwise, by our optimiser, in which a learned potential only chooses the next point. Each energy is then a single point with a search for lower electronic states, magnetic ones included. The values in optB88-vdW and rev-vdW-DF2 are such single points on r²SCAN+rVV10's structures, and not those methods' own minima or saddles.", "search": "The structures were proposed by the potential PET-MAD (PET-MAD-S 1.6, learned from r²SCAN without spin), with D3(BJ) added. For binding, the whole precursor was dropped on the layer from up to 32 starts, and the lowest were briefly annealed with the layer. A reaction's own start counts as bound too, unless the potential's way in to it has a hump that would hinder it. A lower start behind such a hump is noted, or listed as a reaction if it binds by over 1.8 eV. Each search's energies count from the lowest, in DFT, of a few forms of the layer alone, among them any lower one that it had itself made. These reactions were searched, unless a note says otherwise: the sort that is fastest on the clean face and up to two others, at the roomiest places that the layer leaves, and the likeliest of a few sorts of attack on the inhibitor. For each, the precursor was lowered into the layer from up to 32 starts, held with its bonds half made, and annealed. The lowest structures were climbed to saddles, or scanned along those bonds. Where the top was low, the precursor was also drawn back out by stages, to look for a higher point on its way in. DFT then converged the best path's top and its products, but didn't follow the path between them. A saddle has a negative curvature in DFT along the reacting bonds, and may have soft unstable motions besides. Where none was reached, the top is a structure that springs held, without the springs' energy, which can lie above or below the true saddle. Where the way in has a top too, the values are for the one whose free energy at 500 K is estimated to be higher, and each rate takes whichever is higher by its own method and temperature. A second learned potential also annealed some of the best structures, and its structure is used where DFT found that clearly lower. A lower pose or path, or another reaction altogether, may exist.", "states": "All of these are r²SCAN+rVV10's, unless a key names another method. An atom's number is its place in the cell, and a bonded neighbour is any atom within about 1.3 times the sum of the covalent radii, which at a saddle can be a mere contact. Energies count from the surface before the step, with any arriving gas far away. The dipole is the whole cell's, and is positive where its positive end is on top. The room above a site is the mean distance to the inhibitors' nearest heavy atom from points 1.5, 3 and 4.5 Å above it, each counted up to 6 Å. Positions are those of the precursor and the atoms that hold it, with the vacuum along +z.", "rates": "Rates are by transition-state theory, from each named method's energies on r²SCAN+rVV10's structures, with a value for each temperature. The spread is the range of the methods' logarithms. rev-vdW-DF2 and optB88-vdW are close kin, so their agreement shows little. Gases are ideal, with their translation, rigid rotation, symmetry number and spin. Vibrations from the clean face are r²SCAN+rVV10's harmonic ones for the same sort of state without the inhibitor, so they leave out any entropy that crowding takes. Estimated vibrations come from a rule of ours, which turns a gas's rigid motions into soft vibrations and is fitted to calculated ones, so their prefactors are only typical ones. On 919 calculated states, most of them outside that fit, it misses the free energy's thermal part by 12% on average (about 13-fold in a rate at 280 °C), and by far more with bulky ligands, so it's shifted to match a like calculated state where there is one. Every site is taken to cover 0.2 nm², to match the calculated one, to ignore its neighbours and to trap each molecule that strikes it while it's empty. Desorption follows from that by detailed balance. “At once” marks a constant over kT/h, about 10¹³ s⁻¹, where this theory fails and no spread is given. A reaction's rate is how fast an unreacted site is converted for good, if that were its only reaction. A product can fall back until its by-product leaves, or until a further step uses it up, which is assumed to take a second. Only the time that a site spends unreacted is counted, unless a reaction's note says otherwise, so a rate can exceed that step's. The rate includes the wait for a molecule, so it can't exceed the collisions, and methods that all reach that limit may still differ on the barrier. Tunnelling, other conformers and a weakly bound molecule's free gliding are left out, so the spread isn't the whole error. These are single steps on an ideal face, and not rates of growth."}, "known_errors": ["This method's transition states missed our check against measurements: r²SCAN+rVV10 put 18 of 19, mostly of small molecules on silicon and metals, lower against the gas than experiments do, and was off by 0.38 eV on average (76% of their mean size, or 3.7 decades in a rate at 250 °C), and rev-vdW-DF2 by 0.30 eV (59%). A second check judged r²SCAN+rVV10's mean errors by pass marks that we fixed beforehand. Its measurements are mostly of small molecules, and its desorptions mostly of weakly bound ones, near 200 K. The 55 free-energy barriers to desorption from metals were 22% off, mostly too high, which passes, but is no better than guessing one value for all (rev-vdW-DF2 was 30% off, mostly too low, and misses). Without Au and Ag r²SCAN+rVV10's error is 32%, which would miss. The 31 on bare oxides and graphite were 18% off, which passes (rev-vdW-DF2 was 29% off, and misses). The 20 prefactors of desorption were 1.5 decades off, mostly too high, which only just passes, but is no better than guessing one value for all. The 16 free-energy barriers to a first reaction on metals were 26% off, mostly too low, which misses (rev-vdW-DF2 was 26% off, mostly too low, and misses). The 14 free-energy barriers to a layer's decomposition on metals were 51% off, mostly too high, which misses, and is no better than guessing one value for all (rev-vdW-DF2 was 50% off, and misses). The worst was four times too high, in a perfect layer that left its fragments no free site, and 3 more layers gave no value. The 10 chances that a precursor reacts at a collision were 4.2 decades off, too high in 8, which misses, and is no better than guessing one value for all (rev-vdW-DF2 was 4.0 decades off, too high in 8, and misses). About half of those references are our estimates from the dose that saturates a face, whereas the calculation is for its best site. The 12 chances that H₂ or CH₄ reacts at a collision with a metal were 1.6 decades off, too high in 12, which passes (rev-vdW-DF2 was 1.0 decades off, too high in 10, and passes). The 43 full layers' densities were 27% off, which misses. On metals the outcome was right for 42 of 43 molecules that react on heating, and 18 of 27 that leave whole, which misses. Another 5 of its slowest cases hadn't ended. No rate was checked for a precursor of Mo, Ru or Hf, on a native oxide, or for any precursor on a layer.", "The layer is one packing in a small periodic cell, on an ideal slab, and a missing molecule repeats in every cell. A real layer has a range of gaps, and boundaries and dirt, and can spread aside to make room. A co-reactant can also change it, as by hydrolysing a silane's remaining ligands. So these numbers don't say whether a real film grows. No barrier in a layer has been checked against a measurement.", "Forty cases on layers were searched again, from another seed and with twice the effort. In r²SCAN+rVV10, 76 bound states moved by 0.06 eV on average (5% of the binding), and three were lower by 0.2 to 0.9 eV. 126 reactions' tops moved by 0.15 eV (13% of their mean distance from the gas's level): 12 were lower by 0.2 to 1.3 eV, and 14 higher by 0.2 to 1.0. So the fastest rate at 250 °C moved over a hundredfold on 17 of 75 faces. Both searches share their potentials and their rules for sites, and can miss the same path.", "Outside the rates, energies are electronic ones, extrapolated to no smearing, with no zero-point, thermal or entropy terms and no spin–orbit coupling. They hold for this slab and coverage, and the slab's size wasn't varied for this case.", "These are calculated steps on ideal slabs, and no forecast of whether or where a film grows, even where the methods agree. A rule that we built on such steps called 22 of 50 published cases of selective deposition rightly (44%), where always saying “no selectivity” gets 25."], "on_the_full_layer": {"the_layer_alone": {"room_above_the_roomiest_site_Å": 2.4, "work_function_eV": 3.4, "dipole_e_Å": 1.52}, "binding": {"value": {"quantity": "adsorption energy of the whole precursor, which is negative where it binds", "eV": {"r²SCAN+rVV10": -0.59, "optB88-vdW": -0.73, "rev-vdW-DF2": -0.51}, "agreement": "The slab's 3 methods with dispersion agree on the sign, and span 0.22 eV, or 37% of r²SCAN+rVV10's value."}, "held_by": "no bond or hydrogen bond, going by distances", "shortest_distances_Å": {"its Hf to an inhibitor's H": 3.06}, "height_of_its_Hf_above_the_undisturbed_layer's_highest_heavy_atom_Å": 3.0, "bader_charge_of_the_bound_molecule_e": 0.02}, "reactions": [{"sort": "scission of its Hf–I bond", "equation": "HfI₄ → HfI₃* + I*", "outcome": "Its products didn't keep their bonds as DFT relaxed them."}], "not_searched": ["No attack on the inhibitor was searched, since none of the usual sorts suits it and this precursor."], "rates": {"celsius": [150, 250, 350], "gas_pressure_Pa": 10, "log10_collisions_with_a_site_per_second": [4.0, 3.9, 3.9], "the_whole_molecule": {"vibrations": "estimated", "entropy_of_adsorption_J_per_mol_K_at_250_C_and_1_bar": -193, "desorption": {"log10_rate_constant_per_second": {"r²SCAN+rVV10": [12.1, "at once", "at once"], "rev-vdW-DF2": ["at once", "at once", "at once"], "optB88-vdW": [10.5, 11.9, 12.8]}}, "log10_share_of_sites_taken_if_it_did_not_react": {"r²SCAN+rVV10": [-8.1, -9.3, -10.0], "rev-vdW-DF2": [-9.0, -10.0, -10.6], "optB88-vdW": [-6.5, -7.9, -8.9], "spread": [2.5, 2.1, 1.7]}}}, "notes_on_the_results": {"doubts": ["No reaction with lasting products was found, which doesn't show that there is none."]}}, "on_the_layer_with_one_molecule_missing": {"the_layer_alone": {"room_above_the_roomiest_site_Å": 2.9, "work_function_eV": 3.57, "dipole_e_Å": 1.39}, "binding": {"value": {"quantity": "adsorption energy of the whole precursor, which is negative where it binds", "eV": {"r²SCAN+rVV10": -0.56, "optB88-vdW": -0.66, "rev-vdW-DF2": -0.47}, "agreement": "The slab's 3 methods with dispersion agree on the sign, and span 0.19 eV, or 34% of r²SCAN+rVV10's value."}, "held_by": "no bond or hydrogen bond, going by distances", "shortest_distances_Å": {"its I to an inhibitor's H": 3.19}, "height_of_its_Hf_above_the_undisturbed_layer's_highest_heavy_atom_Å": 3.0, "bader_charge_of_the_bound_molecule_e": 0.03, "notes_on_the_results": {"doubts": ["The whole precursor binds more strongly once it has entered between the inhibitors, which is listed as a reaction."]}}, "reactions": [{"sort": "scission of its Hf–I bond", "equation": "HfI₄ → HfI₃* + I*, where the product has changes beyond this equation (1 more I parted from the Hf)"}, {"sort": "the whole precursor's entry between the inhibitors, to bind there", "equation": "HfI₄ → HfI₄*, between the inhibitors"}], "not_searched": ["No attack on the inhibitor was searched, since none of the usual sorts suits it and this precursor."], "rates": {"celsius": [150, 250, 350], "gas_pressure_Pa": 10, "log10_collisions_with_a_site_per_second": [4.0, 3.9, 3.9], "the_whole_molecule": {"vibrations": "estimated", "entropy_of_adsorption_J_per_mol_K_at_250_C_and_1_bar": -193, "desorption": {"log10_rate_constant_per_second": {"r²SCAN+rVV10": [12.5, "at once", "at once"], "rev-vdW-DF2": ["at once", "at once", "at once"], "optB88-vdW": [11.2, 12.5, "at once"]}}, "log10_share_of_sites_taken_if_it_did_not_react": {"r²SCAN+rVV10": [-8.5, -9.6, -10.3], "rev-vdW-DF2": [-9.5, -10.4, -11.0], "optB88-vdW": [-7.2, -8.6, -9.4], "spread": [2.3, 1.8, 1.6]}}, "reactions": [{"equation": "HfI₄ → HfI₃* + I*, where the product has changes beyond this equation (1 more I parted from the Hf)"}, {"equation": "HfI₄ → HfI₄*, between the inhibitors"}]}}, "run_times": ["annealing of the layer with the learned potential PET-MAD and D3(BJ), 2 runs (160 to 175 atoms): 296 to 1,172 s each on 16 vCPUs (AMD EPYC, Intel Xeon).", "search for the precursor's poses on the layer with the learned potential PET-MAD and D3(BJ), 2 runs (165 to 180 atoms): 950 to 997 s each on 16 vCPUs (AMD EPYC).", "search for the precursor's reaction in the layer with the learned potential PET-MAD and D3(BJ), 2 runs (165 to 180 atoms): 3,795 to 4,809 s each on 16 vCPUs (AMD EPYC).", "r²SCAN+rVV10 relaxation of a molecule in the DFT code, with the learned potential PET-MAD choosing the steps (5 atoms): 16 s on 8 vCPUs (AMD EPYC).", "r²SCAN+rVV10 single point of a molecule in the DFT code, with a search for lower electronic states (5 atoms): 25 s on 8 vCPUs (AMD EPYC).", "r²SCAN+rVV10 relaxation, with the learned potential PET-MAD choosing the steps, 9 runs (160 to 180 atoms): 67 to 1,973 s each on 16 vCPUs (AMD EPYC, Intel Xeon).", "anneals by molecular dynamics, and relaxations with a learned potential, and not DFT, 4 runs (165 to 180 atoms): 128 to 211 s each on one shared H100.", "r²SCAN+rVV10 single point, with a search for lower electronic states, 8 runs (160 to 180 atoms): 2,226 to 5,544 s each on 16 vCPUs (AMD EPYC, Intel Xeon).", "rev-vdW-DF2 single point, with a search for lower electronic states, 7 runs (160 to 175 atoms): 801 to 3,152 s each on 16 vCPUs (AMD EPYC, Intel Xeon).", "optB88-vdW single point, with a search for lower electronic states, 8 runs (160 to 180 atoms): 784 to 6,574 s each on 16 vCPUs (AMD EPYC, Intel Xeon).", "rev-vdW-DF2 single point of a molecule in the DFT code, with a search for lower electronic states (5 atoms): 19 s on 8 vCPUs (AMD EPYC).", "optB88-vdW single point of a molecule in the DFT code, with a search for lower electronic states (5 atoms): 19 s on 8 vCPUs (AMD EPYC).", "a run of the DFT code that needed more memory (180 atoms): 3,963 s on 16 vCPUs (Intel Xeon).", "rev-vdW-DF2 single point, with a search for lower electronic states (180 atoms): 1,184 s on 32 vCPUs (Intel Xeon).", "r²SCAN+rVV10 held relaxation, with the learned potential PET-MAD choosing the steps (165 atoms): 692 s on 16 vCPUs (AMD EPYC).", "r²SCAN+rVV10 search for a saddle in the DFT code, with the learned potential PET-MAD choosing the steps (165 atoms): 2,313 s on 16 vCPUs (AMD EPYC)."]}